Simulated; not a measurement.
{"formula": "SrRu2O6", "space_group": "P6_3/mcm", "property": "phonon spectrum", "method": {"name": "harmonic phonons by finite displacements in r²SCAN", "program": "The DFT code for the forces and phonopy 4.13 for the interpolation, with our own scripts for the force constants and sums", "known_error": "In our tests of r²SCAN on magnetic insulators, mostly with a U, the highest optical frequency at Γ, without any longitudinal shift, was typically 1% from the measured one and at worst 35% (17 crystals), and the entropy, which lacks the spins' part, up to 22% too low (4)."}, "notes": ["The force constants are from frozen waves at 4 distinct wavevectors, on a superlattice that is at least 10 Å across.", "The LO–TO splitting is from Born charges and ε∞ found by perturbation theory with PBEsol+U, on the crystal as relaxed in PBEsol+U, with a U of 3.5 eV on Ru, so the longitudinal modes and the highest frequency are less sure than the rest.", "The sums over the modes are given whether or not the crystal survives to each temperature, and leave out anharmonicity, thermal expansion and the spins' part.", "An instability between the calculated wavevectors could be missed, as could a weak one to a uniform strain.", "The Debye temperature is that of a Debye spectrum with the same mean frequency, and can lie far from the usual one, which rests on the sound waves.", "The dispersion's lines are in the reciprocal axes of the conventional cell, and run from Γ up to the wave that doubles the primitive cell. A point with * is interpolated, which is least sure for the lowest branches, and can make a real mode imaginary. At ζ = 0 the longitudinal modes have their shift for that direction.", "The remaining notes are on the crystal's structure and ground state.", "r²SCAN can choose the wrong magnetic order, or give one to a crystal that really has none."], "caution": "The crystal's structure or ground state is in some doubt; see the notes after the results.", "structure": {"cell": {"a": 5.203, "c": 10.598}, "sites": [["Sr", "2a", 0, 0, 0.25], ["Ru", "4d", "1/3", "2/3", 0], ["O", "12k", 0.3779, 0, 0.0994]], "relaxed_in": "r²SCAN", "starting_structure": "a calculated one from the Open Quantum Materials Database"}, "values": {"has_imaginary_modes": false, "highest_frequency_cm-1": 663, "optical_frequencies_at_gamma_cm-1": [58, 58, 101, 113, 113, 130, 133, 133, 170, 173, 178, 200, 200, 219, 219, 243, 249, 303, 303, 315, 315, 316, 329, 329, 330, 331, 331, 468, 468, 475, 477, 477, 481, 511, 511, 521, 521, 540, 540, 543, 544, 544, 566, 566, 580, 580, 643, 646, 648, 650, 652], "frequencies_at_zone_boundary_cm-1": {"A": [37, 37, 37, 37, 68, 68, 124, 124, 124, 124, 172, 172, 178, 178, 210, 210, 210, 210, 248, 248, 309, 309, 309, 309, 324, 324, 330, 330, 330, 330, 473, 473, 473, 473, 478, 478, 515, 515, 515, 515, 543, 543, 543, 543, 574, 574, 574, 574, 641, 641, 647, 647, 651, 651], "M": [51, 56, 83, 96, 106, 111, 113, 116, 126, 132, 134, 145, 204, 207, 208, 208, 218, 224, 249, 250, 257, 267, 274, 275, 283, 290, 316, 329, 337, 351, 444, 450, 512, 512, 517, 517, 522, 523, 528, 531, 531, 543, 556, 566, 566, 574, 577, 589, 610, 627, 637, 643, 652, 663], "L": [61, 61, 85, 85, 101, 101, 123, 123, 132, 132, 135, 135, 206, 206, 212, 212, 215, 215, 252, 252, 257, 257, 279, 279, 284, 284, 323, 323, 344, 344, 447, 447, 514, 514, 517, 517, 525, 525, 531, 531, 538, 538, 542, 542, 582, 582, 585, 585, 618, 618, 640, 640, 657, 657]}, "dispersion_cm-1": {"(ζ, 0, 0)": {"ζ = 0": [0, 0, 0, 58, 58, 101, 113, 113, 130, 133, 138, 170, 173, 178, 200, 200, 219, 219, 243, 249, 303, 303, 315, 316, 329, 329, 330, 331, 331, 335, 468, 468, 475, 477, 481, 511, 511, 520, 521, 540, 540, 543, 544, 544, 566, 566, 580, 580, 643, 646, 648, 649, 650, 652], "ζ = 1/4*": [41, 46, 68, 78, 105, 107, 114, 116, 124, 128, 143, 160, 162, 168, 200, 208, 218, 225, 246, 258, 289, 289, 296, 297, 301, 308, 321, 328, 334, 348, 453, 456, 492, 501, 517, 517, 522, 527, 530, 534, 534, 543, 548, 553, 570, 570, 583, 585, 620, 634, 637, 649, 653, 658], "ζ = 1/2": [51, 56, 83, 96, 106, 111, 113, 116, 126, 132, 134, 145, 204, 207, 208, 208, 218, 224, 249, 250, 257, 267, 274, 275, 283, 290, 316, 329, 337, 351, 444, 450, 512, 512, 517, 517, 522, 523, 528, 531, 531, 543, 556, 566, 566, 574, 577, 589, 610, 627, 637, 643, 652, 663]}, "(ζ, ζ, 0)": {"ζ = 0": [0, 0, 0, 58, 58, 101, 113, 113, 130, 133, 138, 170, 173, 178, 200, 200, 219, 219, 243, 249, 303, 303, 315, 316, 329, 329, 330, 331, 331, 335, 468, 468, 475, 477, 481, 511, 511, 520, 521, 540, 540, 543, 544, 544, 566, 566, 580, 580, 643, 646, 648, 649, 650, 652], "ζ = 1/3*": [91, 91, 101, 101, 109, 109, 121, 122, 124, 124, 131, 136, 182, 199, 199, 207, 213, 213, 256, 256, 274, 274, 287, 287, 287, 292, 301, 301, 340, 352, 446, 449, 499, 499, 512, 512, 513, 515, 526, 526, 537, 551, 551, 568, 568, 580, 585, 594, 594, 638, 648, 648, 654, 654], "ζ = 1/2": [51, 56, 83, 96, 106, 111, 113, 116, 126, 132, 134, 145, 204, 207, 208, 208, 218, 224, 249, 250, 257, 267, 274, 275, 283, 290, 316, 329, 337, 351, 444, 450, 512, 512, 517, 517, 522, 523, 528, 531, 531, 543, 556, 566, 566, 574, 577, 589, 610, 627, 637, 643, 652, 663]}, "(0, 0, ζ)": {"ζ = 0": [0, 0, 0, 58, 58, 101, 113, 113, 133, 133, 170, 172, 173, 178, 200, 200, 219, 219, 249, 250, 303, 303, 315, 315, 316, 329, 329, 330, 331, 331, 468, 468, 475, 477, 477, 481, 511, 511, 521, 521, 540, 540, 544, 544, 566, 566, 580, 580, 631, 643, 646, 648, 650, 652], "ζ = 1/4*": [19, 19, 36, 52, 52, 92, 117, 117, 130, 130, 170, 173, 174, 179, 203, 203, 216, 216, 248, 249, 305, 305, 313, 313, 319, 328, 329, 329, 331, 331, 470, 470, 475, 475, 476, 480, 512, 512, 519, 519, 541, 541, 544, 544, 569, 569, 579, 579, 635, 644, 646, 648, 651, 651], "ζ = 1/2": [37, 37, 37, 37, 68, 68, 124, 124, 124, 124, 172, 172, 178, 178, 210, 210, 210, 210, 248, 248, 309, 309, 309, 309, 324, 324, 330, 330, 330, 330, 473, 473, 473, 473, 478, 478, 515, 515, 515, 515, 543, 543, 543, 543, 574, 574, 574, 574, 641, 641, 647, 647, 651, 651]}}, "density_of_states": {"bin_width_cm-1": 40, "percent_of_modes": [0, 5, 9, 8, 4, 7, 7, 10, 6, 0, 0, 4, 8, 13, 8, 4, 7]}, "mean_frequency_cm-1": 360, "mean_frequency_by_element_cm-1": {"Sr": 125, "Ru": 252, "O": 435}, "debye_temperature_of_the_mean_frequency_K": 690, "widest_gap_cm-1": 92, "branch_groups": [{"branches": 18, "range_cm-1": [0, 233], "kinetic_energy_percent": {"Ru": 36, "Sr": 32, "O": 32}}, {"branches": 12, "range_cm-1": [243, 352], "kinetic_energy_percent": {"O": 70, "Ru": 29}}, {"branches": 24, "range_cm-1": [444, 663], "kinetic_energy_percent": {"O": 91}}], "zero_point_energy_meV_per_atom": 66.9, "vibrational_free_energy_meV_per_atom": {"50 K": 67, "100 K": 65, "200 K": 56, "298 K": 39, "600 K": -48, "1000 K": -218}, "vibrational_entropy_J_per_K_mol_atoms": {"50 K": 1.5, "100 K": 5.2, "200 K": 12.9, "298 K": 19.6, "600 K": 34.6, "1000 K": 46.7}, "isochoric_heat_capacity_J_per_K_mol_atoms": {"50 K": 3.2, "100 K": 7.7, "200 K": 14.8, "298 K": 18.9, "600 K": 23.1, "1000 K": 24.2}, "isochoric_specific_heat_at_298_K_J_per_g_K": 0.442, "mean_on_site_force_constant_N_per_m": {"Sr": 92, "Ru": 537, "O": 205}, "rms_displacement_along_one_axis_at_298_K_Å": {"Sr": 0.088, "Ru": 0.072, "O": 0.094}, "rms_displacement_along_one_axis_at_0_K_Å": {"Sr": 0.042, "Ru": 0.033, "O": 0.057}, "rms_displacement_by_axis_at_298_K_Å": {"Sr": {"c": 0.08, "perpendicular to c": 0.092}, "Ru": {"c": 0.081, "perpendicular to c": 0.067}, "O": {"c": 0.1, "perpendicular to c": 0.09}}}, "measured": ["Measured on SrRu2O6 (layered hexagonal, Ru honeycomb, P-31m): highest zone-centre phonon 632.5 cm⁻¹ (powder, 300 K, polarized Raman)."], "ground_state": {"method": "r²SCAN", "program": "dft", "energy_above_hull_meV_per_atom": 0, "magnetic_order": "antiferromagnetic"}, "notes_on_the_results": {"notes": ["The optical frequencies at Γ are without the shift of the longitudinal modes, which takes none above the highest.", "The zone's boundary is listed only where a wave doubles the cell. The softest mode there has 57% of its kinetic energy on Ru, 27% on O and 16% on Sr, and moves the atoms mostly perpendicular to c.", "The forces are those of its calculated antiferromagnetic order at 0 K.", "The remaining notes are on the crystal's structure and ground state.", "Without a U, the gap in r²SCAN of a compound with moments on an open d shell can be several times too narrow.", "The ground state leaves out spin–orbit coupling, which is strong on Ru, and can change or remove the moments, and with them the order and any gap."]}, "run_times": {"this_property": ["r²SCAN single point (18 atoms, 144 k-points, spin-polarised): 42 s on 4 vCPUs (AMD EPYC).", "r²SCAN single point, 27 runs (spin-polarised): from 35 s (18 atoms, 144 k-points) to 2.2 min (36 atoms, 72 k-points) on 16 vCPUs, summing to 30 min.", "PBEsol+U single point, 2 runs (18 atoms, spin-polarised): 15 s (75 k-points) and 34 s (196 k-points) on 4 vCPUs (AMD EPYC).", "PBEsol+U relaxation (18 atoms, 75 k-points, spin-polarised, 6 steps): 14 s on 16 vCPUs (AMD EPYC).", "PBEsol+U single point with band energies, 2 runs (18 atoms, 196 k-points, spin-polarised): 16 s (bands at 27 k-points) and 19 s (bands at 37 k-points) on 16 vCPUs (AMD EPYC).", "PBEsol+U single point with band energies (18 atoms, 196 k-points, bands at 13 k-points, spin-polarised): 49 s on 4 vCPUs (AMD EPYC).", "PBEsol+U DFPT permittivity and Born charges with their ground state (18 atoms, 108 k-points, 256-point k-mesh for the field's response in a reduced basis, spin-polarised): 3.0 min on 16 vCPUs (AMD EPYC).", "phonopy, phonon spectrum and thermal properties from given force constants (18 atoms): 3 s on 4 vCPUs (AMD EPYC).", "phonopy, phonon density of states from given force constants (18 atoms): 3 s on 4 vCPUs (AMD EPYC).", "phonopy, phonon dispersion from given force constants (18 atoms): 2 s on 4 vCPUs (AMD EPYC).", "Together these used 9.3 vCPU-hours."]}}